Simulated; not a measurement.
{"formula": "Ag8GeS6", "space_group": "Pna2_1", "property": "the gap and the moments in a hybrid functional", "method": {"name": "a hybrid functional, starting from the crystal as relaxed in r²SCAN", "program": "dft", "settings": {"hybrid": "B3LYP"}, "run_in": "B3LYP", "as_run": ["The DFT code calculated the crystal as relaxed in r²SCAN, with no atom moved, in B3LYP, which has 20% exact exchange at every range, with parameters fitted to molecules."], "in_general": "Bands and any moments are made self-consistent in the hybrid from the ground state's magnetic order, with atoms held and without spin–orbit coupling. The less a crystal screens, the more exact exchange it needs. In our tests against 125 nonmagnetic solids' measured gaps, HSE06 was mostly nearer where PBE0 gave under 5 eV, which averaged 0.5 too wide. PBE0 was nearer above. Beyond 6.5 eV both fell short. The DFT code gives the levels and the moments, and our own scripts find the band edges among them."}, "notes": ["The DFT code calculated the crystal as relaxed in r²SCAN, with no atom moved, in B3LYP, which has 20% exact exchange at every range, with parameters fitted to molecules."], "values": {"band_gap_by_B3LYP_in_eV": 1.88}, "structure": {"cell": {"a": 15.187, "b": 7.489, "c": 10.618}, "sites": [["Ag", "4a", 0.0137, 0.0175, 0], ["Ag", "4a", 0.059, 0.2337, 0.2236], ["Ag", "4a", 0.0683, 0.5725, 0.9048], ["Ag", "4a", 0.0911, 0.6064, 0.5825], ["Ag", "4a", 0.1324, 0.2698, 0.7582], ["Ag", "4a", 0.2234, 0.0057, 0.9714], ["Ag", "4a", 0.2305, 0.8765, 0.5755], ["Ag", "4a", 0.2407, 0.6353, 0.7945], ["Ge", "4a", 0.1234, 0.7317, 0.2372], ["S", "4a", 0.004, 0.7274, 0.1164], ["S", "4a", 0.1139, 0.8259, 0.7549], ["S", "4a", 0.1204, 0.2709, -0.0056], ["S", "4a", 0.1217, 0.4942, 0.3631], ["S", "4a", 0.1276, 0.9727, 0.3612], ["S", "4a", 0.2402, 0.7286, 0.1125]], "relaxed_in": "r²SCAN", "starting_structure": "a measured one from the Crystallography Open Database"}, "notes_on_the_results": {"notes": ["Band gap (B3LYP): 1.88 eV, direct, at Γ. r²SCAN's own gap is 0.95 eV, and direct."]}, "run_times": {"this_calculation": ["B3LYP single point (60 atoms, 4 k-points): 49 s on 32 vCPUs (AMD EPYC)."]}}